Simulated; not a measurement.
{"material": "amorphous SiO₂/largely crystalline HfO₂ with an oxide layer of 75% Nb and 25% Ga", "family": "dipole layers between amorphous silica and largely crystalline hafnia", "design": {"dopant": "Ga", "codopant": "Nb", "share": 75}, "added_cations_1e14_per_cm2": {"Ga": 1.81, "Nb": 5.44}, "method": "Learned potentials made this structure. NEP89 quenched the two films, and PET-MAD relaxed them, and then, with every mass set to 25 u, melted the middle of the stack at 5000 K, held it at 3200 K for 4.5 ps, cooled it to 1400 K in 9 ps and then to 100 K, and relaxed it. r²SCAN at 500 eV (PAW, Γ point, dipole correction) then relaxed it for up to 12 steps, towards 0.12 eV/Å. Atoms tagged 0 stayed where the potentials put them, and those tagged 2 moved as one body. The undoped stacks' and crystalline oxides' values were calculated beforehand in the DFT code, with the same PAW files. A threshold shift is the vacuum step of a blank, which is the same stack with a layer of HfO₂, less this stack's.", "check_against_measurements": "This method missed its check: for six elements, differences between mean shifts were 0.32 V off, where 0.25 was allowed and predicting no change gives 0.44. That supports a large change's direction, and not its size. The other quantities are unchecked. No measured shift was compared for Ga. No measured shift was compared for Nb.", "limits": "There is no silicon channel, gate metal or fixed charge, and the layer was put at the interface by hand. The potentials have no explicit long-range electrostatics. PET-MAD's energies favour large dipoles more than r²SCAN's do, so it probably exaggerates differences between layers. The slab's free faces can set its gap. The melt's height is fixed by an assumed volume for each oxide, which the added thickness mostly repeats.", "note": "This is one small glass. Its step scatters from glass to glass by 0.6 to 1.2 V, depending on the layer, so only the mean of many is a prediction. A state's shares are as the DFT code divides it among the atoms, and another division would give other shares.", "zero_of_the_shifts": "The blank only adds HfO₂ to HfO₂, which should shift nothing, yet its vacuum step lies 0.26 ± 0.05 V from that of the stack with no layer, for an unknown cause. So the zero of these shifts is unsure by about that much, and those from the blank were mostly more negative than the measured ones. This layer's mean shift is negative from the blank and positive from the stack with no layer, so the calculation doesn't show which way it moves a threshold.", "threshold_shift_of_all_cells_V": {"mean": -0.053, "standard_error": 0.064, "cells": 125, "mean_from_the_stack_with_no_layer": 0.201}, "r2SCAN": {"vacuum_step_hafnia_less_silica_eV": 0.103, "slab_gap_eV": 3.179, "highest_filled_state_shares": {"Si": 0.0, "O": 0.95, "Hf": 0.05, "Nb": 0.0, "Ga": 0.0}, "lowest_empty_state_shares": {"Si": 0.0, "O": 0.29, "Hf": 0.02, "Nb": 0.68, "Ga": 0.0}, "threshold_shift_V": -2.02, "largest_force_left_eV_per_angstrom": 0.085, "dopants": {"Ga": {"effective_coordination_number": 3.84, "oxygen_bond_angstrom": 1.844, "share_of_its_oxygens_on_Si": 0.75, "share_of_its_oxygens_on_Hf": 0.0}, "Nb": {"effective_coordination_number": 4.65, "oxygen_bond_angstrom": 1.924, "share_of_its_oxygens_on_Si": 0.18, "share_of_its_oxygens_on_Hf": 0.41}}, "Si_O_Si_bridges": 43, "oxygens_on_one_Si": 9, "O_O_bonds": 0}, "structure_from_the_learned_potentials": {"cell_angstrom": [10.5, 10.5, 29.0], "elements": "Si Si O O Si O Si O O O O O Si O O O Si O O O O Si O O Si O O O O O Si O O O O O O Si O O Si O O O Si O O O O O O Si O Si O O O Si O Si Si O Si Si Si Si Si O Si O Si O O O O Hf O Hf O O Hf O O Hf Hf Hf O Hf Hf O Hf O O O O O O O O Hf Hf O O O Hf Hf O Hf O O O O O Hf O O Hf Hf O O O Hf O O O O O Hf O O O Hf Hf O O O O Hf Hf Hf O O O O Nb Nb O O O O O Nb Nb O O O O O O O O O O O O Nb Ga Ga Nb O", "tags": "11101100101010010100111100111001100011101110011100100000011110100000011022212222111112112111122221212221221222112112221111211121112221221121212111111111111111111111111111", "positions_angstrom": [[8.076, 6.365, 12.829], [8.639, 2.499, 10.587], [7.889, 9.645, 9.471], [8.092, 8.083, 7.519], [0.034, 1.938, 8.49], [9.4, 10.294, 13.457], [3.524, 4.917, 7.544], [3.116, 3.634, 6.6], [9.741, 8.031, 9.47], [4.098, 6.416, 5.052], [3.854, 3.764, 11.42], [0.769, 2.7, 5.623], [9.991, 0.684, 12.232], [2.774, 8.664, 6.022], [2.64, 6.227, 7.185], [7.42, 1.539, 9.756], [5.498, 5.743, 5.684], [10.109, 2.415, 9.961], [1.29, 6.825, 5.096], [4.812, 10.078, 5.616], [4.113, 6.334, 11.444], [4.261, 4.988, 10.497], [7.643, 6.297, 11.227], [2.996, 0.979, 10.369], [6.309, 0.128, 5.81], [5.06, 5.32, 7.191], [4.399, 7.879, 13.746], [3.836, 5.136, 13.878], [3.368, 4.805, 9.142], [6.863, 2.955, 7.254], [2.055, 2.389, 6.579], [5.025, 1.846, 8.798], [3.33, 1.73, 13.015], [10.346, 6.828, 7.438], [1.585, 2.335, 8.137], [8.13, 5.674, 8.532], [3.09, 7.026, 16.176], [6.862, 10.324, 10.455], [0.941, 1.352, 12.243], [6.619, 6.899, 5.628], [9.522, 9.648, 9.525], [10.109, 0.314, 8.449], [8.596, 7.904, 12.869], [3.594, 10.123, 8.051], [2.75, 7.057, 5.791], [8.029, 3.924, 10.489], [5.786, 5.032, 9.88], [5.324, 10.2, 10.106], [6.418, 1.572, 5.051], [9.166, 7.465, 5.197], [9.999, 10.156, 10.962], [3.431, 10.082, 6.445], [10.021, 4.987, 5.686], [7.791, 7.989, 5.911], [2.642, 0.963, 6.081], [6.151, 4.342, 5.077], [6.517, 0.387, 7.396], [3.735, 6.567, 13.02], [6.89, 6.137, 13.924], [4.134, 0.549, 9.316], [2.499, 0.843, 11.964], [9.66, 3.036, 7.606], [7.352, 5.297, 9.998], [9.029, 7.041, 8.358], [10.364, 6.546, 5.827], [6.956, 3.012, 5.62], [6.589, 1.735, 8.281], [8.534, 3.008, 5.224], [9.867, 3.431, 6.032], [8.792, 1.799, 11.994], [8.06, 9.377, 13.194], [7.341, 9.453, 5.358], [5.999, 7.36, 23.943], [8.392, 9.109, 21.935], [3.192, 0.36, 23.89], [5.476, 3.862, 18.384], [5.67, 2.11, 22.132], [9.808, 0.356, 22.421], [5.999, 0.36, 23.943], [3.142, 9.111, 21.933], [0.288, 7.363, 18.705], [6.972, 3.925, 19.858], [1.781, 3.918, 20.067], [2.865, 2.144, 19.808], [0.352, 3.958, 18.531], [7.143, 9.109, 23.52], [1.495, 5.692, 18.293], [8.074, 2.144, 19.771], [4.557, 7.36, 22.416], [1.452, 9.06, 18.304], [2.858, 9.081, 19.84], [6.691, 2.139, 18.154], [1.346, 2.101, 18.47], [5.67, 5.609, 22.131], [3.141, 2.111, 21.934], [0.75, 0.357, 23.946], [3.141, 5.613, 21.934], [6.706, 9.121, 18.27], [8.44, 3.861, 23.895], [8.163, 5.617, 19.78], [1.895, 5.607, 23.521], [5.999, 3.861, 23.944], [0.42, 9.108, 22.133], [4.301, 7.429, 20.289], [7.144, 5.609, 23.521], [1.894, 2.108, 23.521], [10.432, 3.467, 16.53], [7.144, 2.109, 23.521], [0.749, 3.858, 23.949], [3.19, 3.86, 23.889], [9.564, 2.473, 14.45], [8.415, 4.77, 15.65], [8.391, 2.111, 21.936], [5.57, 7.292, 18.653], [1.742, 7.355, 20.156], [3.191, 7.36, 23.892], [9.807, 7.358, 22.421], [4.558, 3.861, 22.417], [9.544, 7.376, 20.315], [9.525, 3.813, 20.189], [8.146, 0.336, 16.33], [2.902, 5.607, 19.827], [0.419, 5.608, 22.134], [1.798, 0.311, 20.129], [0.509, 5.789, 15.548], [6.886, 5.773, 18.066], [0.419, 2.108, 22.136], [5.528, 0.517, 18.445], [4.294, 3.835, 20.228], [7.026, 7.355, 20.067], [0.751, 7.358, 23.946], [1.896, 9.106, 23.52], [9.807, 3.857, 22.422], [7.018, 9.367, 14.39], [8.44, 7.36, 23.896], [8.44, 0.358, 23.894], [6.998, 0.404, 19.96], [8.14, 9.152, 19.849], [4.559, 0.361, 22.418], [0.357, 0.281, 18.66], [5.669, 9.111, 22.13], [9.536, 0.364, 20.284], [8.391, 5.612, 21.936], [4.046, 8.836, 18.126], [7.26, 9.149, 16.275], [2.38, 5.411, 15.418], [2.144, 6.969, 13.278], [0.382, 0.537, 16.486], [2.745, 9.571, 15.193], [4.32, 0.266, 20.13], [5.703, 7.545, 16.384], [4.037, 8.69, 16.169], [10.116, 4.343, 14.649], [2.793, 4.112, 16.468], [4.349, 5.654, 18.418], [7.202, 10.086, 11.969], [9.461, 9.074, 18.356], [9.259, 5.291, 13.172], [2.49, 9.76, 12.156], [4.212, 2.136, 18.273], [5.739, 4.432, 16.302], [8.191, 7.592, 16.192], [9.34, 1.939, 18.205], [9.545, 5.675, 18.361], [1.472, 4.055, 13.913], [9.557, 1.671, 16.201], [2.632, 8.738, 13.575], [3.066, 3.525, 13.038], [6.918, 5.762, 15.88], [5.364, 10.176, 16.426]]}, "structure_after_r2SCAN": {"cell_angstrom": [10.5, 10.5, 29.0], "elements": "Si Si O O Si O Si O O O O O Si O O O Si O O O O Si O O Si O O O O O Si O O O O O O Si O O Si O O O Si O O O O O O Si O Si O O O Si O Si Si O Si Si Si Si Si O Si O Si O O O O Hf O Hf O O Hf O O Hf Hf Hf O Hf Hf O Hf O O O O O O O O Hf Hf O O O Hf Hf O Hf O O O O O Hf O O Hf Hf O O O Hf O O O O O Hf O O O Hf Hf O O O O Hf Hf Hf O O O O Nb Nb O O O O O Nb Nb O O O O O O O O O O O O Nb Ga Ga Nb O", "tags": "11101100101010010100111100111001100011101110011100100000011110100000011022212222111112112111122221212221221222112112221111211121112221221121212111111111111111111111111111", "positions_angstrom": [[8.322, 6.276, 12.762], [8.662, 2.451, 10.59], [7.929, 9.661, 9.442], [8.092, 8.083, 7.519], [0.039, 1.919, 8.472], [9.52, 10.222, 13.401], [3.524, 4.917, 7.544], [3.116, 3.634, 6.6], [9.754, 8.026, 9.458], [4.098, 6.416, 5.052], [4.108, 3.62, 11.353], [0.769, 2.7, 5.623], [10.078, 0.664, 12.214], [2.774, 8.664, 6.022], [2.64, 6.227, 7.185], [7.42, 1.523, 9.755], [5.498, 5.743, 5.684], [10.122, 2.363, 9.946], [1.29, 6.825, 5.096], [4.812, 10.078, 5.616], [4.189, 6.231, 11.317], [4.365, 4.876, 10.426], [7.721, 6.233, 11.212], [3.016, 0.929, 10.354], [6.309, 0.128, 5.81], [5.06, 5.32, 7.191], [4.746, 7.809, 13.487], [4.159, 5.056, 13.766], [3.388, 4.732, 9.127], [6.863, 2.955, 7.254], [2.055, 2.389, 6.579], [5.025, 1.836, 8.787], [3.473, 1.627, 12.977], [10.346, 6.828, 7.438], [1.585, 2.335, 8.137], [8.13, 5.674, 8.532], [3.537, 6.949, 16.046], [6.903, 10.272, 10.467], [1.033, 1.316, 12.192], [6.619, 6.899, 5.628], [9.561, 9.645, 9.497], [10.129, 0.297, 8.387], [8.824, 7.825, 12.751], [3.594, 10.123, 8.051], [2.75, 7.057, 5.791], [8.083, 3.88, 10.471], [5.862, 4.96, 9.773], [5.366, 10.185, 10.096], [6.418, 1.572, 5.051], [9.166, 7.465, 5.197], [10.066, 10.169, 10.908], [3.431, 10.082, 6.445], [10.021, 4.987, 5.686], [7.791, 7.989, 5.911], [2.642, 0.963, 6.081], [6.151, 4.342, 5.077], [6.517, 0.387, 7.396], [3.994, 6.479, 12.92], [7.173, 6.016, 13.877], [4.164, 0.529, 9.318], [2.577, 0.774, 11.959], [9.66, 3.036, 7.606], [7.409, 5.251, 9.988], [9.029, 7.041, 8.358], [10.364, 6.546, 5.827], [6.956, 3.012, 5.62], [6.589, 1.735, 8.281], [8.534, 3.008, 5.224], [9.867, 3.431, 6.032], [8.831, 1.738, 11.985], [8.218, 9.257, 13.141], [7.341, 9.453, 5.358], [6.47, 7.196, 23.81], [8.862, 8.945, 21.803], [3.663, 0.196, 23.758], [5.931, 3.688, 18.299], [6.141, 1.946, 21.999], [10.279, 0.192, 22.288], [6.47, 0.196, 23.81], [3.613, 8.947, 21.801], [0.744, 7.202, 18.55], [7.442, 3.769, 19.748], [2.237, 3.767, 19.912], [3.312, 1.98, 19.682], [0.82, 3.807, 18.376], [7.614, 8.945, 23.388], [1.971, 5.544, 18.115], [8.555, 1.98, 19.643], [5.028, 7.196, 22.284], [1.897, 8.903, 18.164], [3.293, 8.924, 19.725], [7.157, 1.986, 18.048], [1.809, 1.947, 18.318], [6.141, 5.445, 21.998], [3.612, 1.947, 21.801], [1.221, 0.193, 23.814], [3.612, 5.449, 21.801], [7.156, 8.948, 18.176], [8.911, 3.697, 23.762], [8.628, 5.454, 19.659], [2.366, 5.443, 23.388], [6.47, 3.697, 23.812], [0.891, 8.944, 22.0], [4.746, 7.269, 20.165], [7.615, 5.445, 23.389], [2.366, 1.944, 23.388], [10.828, 3.325, 16.381], [7.615, 1.945, 23.389], [1.22, 3.694, 23.816], [3.661, 3.696, 23.756], [9.983, 2.354, 14.294], [8.763, 4.591, 15.524], [8.862, 1.947, 21.804], [6.014, 7.128, 18.556], [2.184, 7.19, 20.009], [3.662, 7.196, 23.76], [10.278, 7.194, 22.289], [5.029, 3.697, 22.284], [10.008, 7.23, 20.166], [9.999, 3.629, 20.036], [8.628, 0.154, 16.183], [3.353, 5.454, 19.698], [0.89, 5.444, 22.002], [2.238, 0.157, 19.98], [0.82, 5.689, 15.472], [7.338, 5.62, 17.951], [0.89, 1.944, 22.003], [5.993, 0.37, 18.362], [4.752, 3.672, 20.104], [7.482, 7.185, 19.957], [1.222, 7.194, 23.813], [2.367, 8.942, 23.387], [10.278, 3.693, 22.289], [7.254, 9.164, 14.39], [8.911, 7.196, 23.763], [8.911, 0.194, 23.761], [7.465, 0.241, 19.845], [8.611, 8.985, 19.729], [5.03, 0.197, 22.285], [0.81, 0.134, 18.502], [6.14, 8.947, 21.998], [10.002, 0.196, 20.136], [8.862, 5.448, 21.803], [4.502, 8.686, 18.039], [7.761, 8.975, 16.241], [2.704, 5.374, 15.335], [2.445, 6.903, 13.326], [0.855, 0.398, 16.306], [3.261, 9.524, 15.12], [4.766, 0.11, 20.017], [6.13, 7.389, 16.301], [4.517, 8.604, 16.094], [10.436, 4.263, 14.531], [3.159, 3.988, 16.248], [4.806, 5.487, 18.308], [7.277, 9.966, 11.959], [9.878, 8.914, 18.18], [9.535, 5.22, 13.04], [2.563, 9.693, 12.159], [4.668, 1.981, 18.158], [6.123, 4.264, 16.216], [8.637, 7.402, 16.061], [9.79, 1.735, 18.042], [10.006, 5.507, 18.236], [1.769, 4.037, 13.776], [10.017, 1.518, 16.038], [3.0, 8.677, 13.53], [3.35, 3.434, 12.995], [7.274, 5.61, 15.81], [5.834, 10.058, 16.383]]}, "run_times": ["melt and quench of 2 cells with the learned potential PET-MAD, 64 runs (170 atoms): 2,083 to 6,668 s each on 4 vCPUs (AMD EPYC, Intel Xeon).", "r²SCAN relaxation, 128 runs (170 atoms): 102 to 1,479 s each on 16 vCPUs (AMD EPYC, Intel Xeon).", "HSE06 single point, 4 runs (170 atoms): 487 to 857 s each on 16 vCPUs (AMD EPYC, Intel Xeon)."]}